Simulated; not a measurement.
{"material": "amorphous Si₅₀Sr₂₈Al₂₂ oxynitride with 23% N", "family": "silicate glasses and oxynitrides", "design": {"base": "Si", "second": "Al", "second_percent": 22, "third": "Sr", "third_percent": 28, "fourth": null, "fourth_percent": 0, "nitrogen": 23}, "nominal_atomic_percent": {"Al": 9.0, "N": 13.59, "O": 45.49, "Si": 20.46, "Sr": 11.46}, "method": "One cell of this glass, which learned potentials quenched from the melt and DFT then relaxed. One cell's values scatter about the glass's. Springs kept the hot anions from pairing. So fast a quench leaves more disorder than a real glass has, and the composition may really crystallise or unmix. VASP then calculated the cells in r²SCAN+rVV10 at one k-point, without spin. A cell counts as relaxed if no force is over 0.15 eV/Å. A learned potential proposes how the ions follow a strain or a field, and directions in which it slides are pinned. That can leave one cell's modulus a fifth too high. The moduli are Voigt's averages, an upper bound. Neighbours are counted within 1.32 times the cation's usual distance to its three nearest anions, and their means are over the cations. The mean bond length averages each kind of bond's median. The formation energy is from the elements' crystals and molecules, whose runs had their own cutoff and k-meshes, with no correction. The electrons' responses are plain r²SCAN's. The spectrum is of independent electrons on a finer mesh, with the empty bands raised by HSE06's shift. Tauc's line is fitted where α is 30,000 to 200,000 per cm, and no gap is given where it ends well below the cells' lowest transitions. The index is at 633 nm, from ε∞ in a finite field, with that spectrum's dispersion.", "check_against_measurements": {"summary": "Against measurements on dense films and bulk glasses of oxides and oxynitrides, this method's mean error, and its root-mean-square error in a change, were: density 1% low and 5% (45 cases); Young's modulus 18% low and 21% (29 cases); index 1% high and 3% (34 cases); dielectric constant κ 3% low and 37% (76 cases); Tauc gap 13% low and 23% (31 cases, and 1 with no value). Over amorphous materials of all sorts, they were 1% high and 2% for 50 bond lengths, and 1% high and 13% for 53 coordination numbers. No formation energy or thermal conductivity was compared.", "properties": {"density": {"bar": "met", "least_change_taken_as_resolved": "12%"}, "Young's modulus": {"bar": "missed, with an error in a change of 21% (23% among films), against a bar of 11% and 64% for predicting no change", "least_change_taken_as_resolved": "26%"}, "refractive index": {"bar": "missed, with an error in a change of 4.1% among films, against a bar of 3.5% and 19% for predicting no change", "least_change_taken_as_resolved": "7%"}, "dielectric constant κ": {"bar": "missed, with an error in a change of 37% (45% among films), against a bar of 15% and 90% for predicting no change", "least_change_taken_as_resolved": "45%"}, "Tauc gap": {"bar": "missed, with an error in a change of 23%, against a bar of 9% and 39% for predicting no change", "least_change_taken_as_resolved": "26%"}, "mean bond length": {"bar": "missed, with an error in a change of 2.7% among films, against a bar of 2% and 22% for predicting no change", "least_change_taken_as_resolved": "4%"}, "mean coordination number": {"bar": "missed, with an error in a change of 13% (15% among films), against a bar of 10% and 69% for predicting no change", "least_change_taken_as_resolved": "17%"}}}, "atoms_in_the_cell": {"Al": 10, "N": 14, "O": 45, "Si": 20, "Sr": 11}, "density_g_per_cm3": 3.318, "youngs_modulus_gpa": 88.076, "mean_coordination": 4.829, "mean_bond_length_angstrom": 2.084, "formation_energy_ev_per_atom": -2.691, "static_dielectric_constant": 10.288, "refractive_index": 1.714, "tauc_gap_ev": 5.307, "bulk_modulus_gpa": 72.175, "shear_modulus_gpa": 33.964, "electronic_dielectric_constant": 2.879, "hse06_gap_between_levels_at_gamma_ev": 4.478, "failures": [], "structure_from_the_learned_potential": {"cubic_cell_side_angstrom": 11.108, "positions_angstrom": {"Al": [[9.428, 8.47, 3.856], [6.342, 2.512, 9.79], [0.902, 10.252, 3.291], [1.508, 10.383, 6.449], [4.615, 4.858, 3.242], [2.965, 3.036, 10.7], [11.042, 10.753, 0.345], [7.193, 2.577, 7.089], [9.467, 7.502, 6.684], [2.989, 9.043, 1.5]], "N": [[4.303, 8.229, 4.529], [1.201, 6.424, 8.222], [5.763, 5.834, 0.25], [2.968, 4.88, 11.104], [6.875, 10.214, 0.949], [0.024, 9.147, 10.464], [0.713, 0.251, 1.895], [3.302, 6.175, 2.623], [2.641, 8.758, 8.94], [2.598, 9.629, 3.163], [2.212, 7.611, 0.467], [3.947, 4.071, 4.692], [9.885, 4.123, 2.9], [3.152, 10.925, 5.603]], "O": [[7.805, 5.195, 1.829], [6.634, 4.177, 6.577], [5.832, 6.491, 5.97], [7.915, 5.12, 4.552], [4.83, 5.769, 9.01], [1.291, 4.276, 3.796], [0.866, 5.531, 1.58], [1.977, 2.429, 5.657], [10.812, 2.138, 8.155], [9.421, 11.019, 0.935], [10.059, 4.115, 9.957], [7.169, 3.613, 10.999], [8.891, 7.456, 10.546], [2.588, 10.056, 0.11], [2.199, 2.383, 9.263], [5.817, 10.146, 9.564], [8.474, 9.97, 9.729], [3.001, 1.827, 0.852], [10.463, 4.5, 7.366], [5.836, 2.137, 8.136], [11.069, 8.858, 3.589], [5.412, 9.071, 6.829], [2.571, 1.542, 3.326], [0.798, 2.894, 1.642], [9.78, 8.217, 8.224], [10.798, 6.562, 5.931], [8.373, 9.64, 3.074], [1.429, 8.671, 6.511], [0.252, 0.958, 10.332], [7.2, 1.146, 10.402], [5.743, 6.328, 3.223], [7.801, 1.468, 5.944], [8.876, 8.604, 5.492], [7.912, 1.124, 2.641], [8.342, 3.162, 8.336], [0.767, 0.179, 4.896], [5.531, 3.771, 2.114], [3.492, 7.149, 6.866], [4.662, 8.394, 1.758], [5.172, 10.749, 3.863], [1.772, 4.902, 6.152], [1.446, 0.241, 7.897], [9.154, 6.914, 3.086], [8.19, 6.285, 6.975], [4.718, 3.341, 10.214]], "Si": [[8.144, 10.784, 1.901], [7.175, 5.556, 5.943], [2.438, 6.058, 1.154], [9.555, 8.745, 9.734], [2.345, 3.905, 4.96], [8.763, 5.343, 3.16], [0.504, 5.585, 6.972], [9.943, 3.454, 8.493], [1.758, 8.877, 10.375], [4.82, 7.776, 6.109], [0.375, 4.238, 2.481], [2.145, 7.727, 7.723], [1.753, 1.541, 1.864], [3.853, 9.926, 4.281], [6.51, 4.58, 1.076], [7.095, 10.606, 10.428], [4.507, 7.356, 3.025], [4.56, 5.071, 10.437], [0.927, 1.391, 8.934], [2.247, 1.06, 4.846]], "Sr": [[7.072, 10.309, 5.373], [9.432, 2.025, 4.382], [1.572, 7.221, 4.397], [4.214, 4.429, 7.182], [5.371, 1.167, 2.082], [0.044, 6.23, 10.409], [7.271, 7.733, 1.49], [7.699, 5.625, 9.322], [4.754, 8.103, 10.09], [4.215, 10.999, 8.072], [9.328, 2.384, 0.554]]}}, "structure_relaxed_by_dft": {"cubic_cell_side_angstrom": 11.071, "positions_angstrom": {"Al": [[9.372, 8.466, 3.841], [6.356, 2.53, 9.756], [0.904, 10.245, 3.294], [1.504, 10.317, 6.439], [4.631, 4.855, 3.238], [2.973, 3.017, 10.687], [11.031, 10.707, 0.368], [7.189, 2.51, 7.061], [9.403, 7.452, 6.659], [3.034, 9.045, 1.455]], "N": [[4.28, 8.204, 4.566], [1.144, 6.4, 8.204], [5.737, 5.85, 0.228], [2.967, 4.874, 11.042], [6.806, 10.249, 0.954], [0.003, 9.115, 10.417], [0.651, 0.323, 1.942], [3.318, 6.161, 2.613], [2.604, 8.746, 8.887], [2.608, 9.637, 3.138], [2.215, 7.613, 0.467], [3.945, 4.056, 4.668], [9.858, 4.108, 2.841], [3.154, 10.877, 5.633]], "O": [[7.789, 5.23, 1.795], [6.632, 4.077, 6.497], [5.757, 6.36, 5.924], [7.899, 5.082, 4.51], [4.911, 5.614, 8.907], [1.259, 4.225, 3.805], [0.89, 5.553, 1.603], [2.022, 2.429, 5.705], [10.796, 2.145, 8.135], [9.386, 10.902, 0.916], [10.025, 4.13, 9.917], [7.171, 3.643, 10.942], [8.83, 7.443, 10.554], [2.47, 10.083, 0.121], [2.259, 2.284, 9.234], [5.718, 10.271, 9.536], [8.365, 9.91, 9.669], [3.032, 1.793, 0.874], [10.39, 4.466, 7.3], [5.801, 2.13, 8.108], [11.015, 8.863, 3.581], [5.432, 8.861, 6.967], [2.556, 1.559, 3.355], [0.876, 2.938, 1.579], [9.698, 8.137, 8.216], [10.734, 6.529, 5.888], [8.298, 9.632, 3.087], [1.419, 8.604, 6.445], [0.236, 0.968, 10.321], [7.265, 1.188, 10.341], [5.749, 6.334, 3.238], [7.822, 1.399, 5.932], [8.824, 8.574, 5.482], [7.925, 1.174, 2.585], [8.301, 3.126, 8.323], [0.772, 0.186, 4.917], [5.538, 3.784, 2.101], [3.474, 7.067, 6.912], [4.671, 8.413, 1.818], [5.179, 10.718, 3.917], [1.764, 4.897, 6.133], [1.397, 0.204, 7.887], [9.136, 6.91, 3.074], [8.12, 6.245, 6.941], [4.725, 3.3, 10.217]], "Si": [[8.102, 10.761, 1.893], [7.138, 5.482, 5.898], [2.466, 6.065, 1.138], [9.491, 8.719, 9.717], [2.345, 3.895, 4.949], [8.745, 5.337, 3.123], [0.478, 5.558, 6.939], [9.901, 3.447, 8.461], [1.746, 8.849, 10.337], [4.786, 7.665, 6.109], [0.388, 4.236, 2.454], [2.098, 7.685, 7.693], [1.761, 1.554, 1.877], [3.842, 9.898, 4.292], [6.499, 4.604, 1.054], [7.038, 10.627, 10.398], [4.501, 7.351, 3.046], [4.565, 5.053, 10.383], [0.915, 1.369, 8.918], [2.26, 1.061, 4.878]], "Sr": [[7.013, 10.23, 5.48], [9.426, 1.974, 4.337], [1.517, 7.166, 4.32], [4.238, 4.246, 7.147], [5.358, 1.195, 2.146], [0.027, 6.245, 10.422], [7.178, 7.752, 1.466], [7.722, 5.606, 9.313], [4.911, 8.053, 9.384], [4.044, 0.15, 8.205], [9.298, 2.357, 0.549]]}}, "run_times": ["melt and quench on the learned potential PET-MAD-S 1.6 (with VASP's single points, to correct its pressure), 6 runs (98 to 100 atoms): 6,615 to 7,446 s each on 4 vCPUs (AMD EPYC).", "r²SCAN+rVV10 relaxation in VASP, 6 runs (98 to 100 atoms): 371 to 1,122 s each on 16 vCPUs (AMD EPYC, Intel Xeon).", "r²SCAN response to a field in VASP, 4 runs (98 to 100 atoms): 1,337 to 1,668 s each on 16 vCPUs (AMD EPYC).", "r²SCAN+rVV10 force constants in VASP, 4 runs (98 to 100 atoms): 416 to 1,043 s each on 16 vCPUs (AMD EPYC, Intel Xeon).", "r²SCAN+rVV10 elastic constants in VASP, 6 runs (98 to 100 atoms): 878 to 1,332 s each on 16 vCPUs (AMD EPYC, Intel Xeon).", "HSE06 levels in VASP, 4 runs (98 to 100 atoms): 133 to 202 s each on 16 vCPUs (AMD EPYC, Intel Xeon).", "r²SCAN optical spectrum in VASP, 4 runs (98 to 100 atoms): 467 to 798 s each on 16 vCPUs (AMD EPYC)."]}